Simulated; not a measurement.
{"formula": "HfV2O6", "space_group": "C2/m", "property": "dielectric response", "method": {"name": "r²SCAN+U (U = 1 eV on V) finite displacements for the vibrations and the Born charges, by forces and Berry phases, and HSE06 perturbation theory for the electronic permittivity, at 0 K, in its magnetic order", "program": "dft", "known_error": "In our tests of this method on magnetic insulators in which HSE06 gave a value, most of them with a U, the electronic permittivity was typically 5% from the measured one (12 crystals, whose mean errors reached 10%), and the static one typically 7% (15, many measured at room temperature, whose mean errors reached 21%)."}, "notes": ["Perturbation theory here doesn't take r²SCAN with spin, so the electronic permittivity is HSE06's, on the same structure.", "The indices and the reflectance, at normal incidence, hold well below the gap and above the vibrations, and the polarisability is by Clausius and Mossotti's relation. A single permittivity is a mean over directions, and the single index and the reflectance follow from the mean electronic permittivity. The principal indices are listed lowest first, and the birefringence is their spread.", "Tensors have x along a and y in the plane of a and b, and a Born tensor is that of the atom at its site's listed position, with a row for each direction of the field. An element's sites are numbered in the structure's order.", "The listed frequencies are harmonic, at Γ and transverse, with each degenerate set given once. Stability away from Γ wasn't calculated.", "The values leave out spin–orbit coupling.", "The remaining notes are on the crystal's structure and ground state.", "r²SCAN+U can choose the wrong magnetic order, or give one to a crystal that really has none.", "A U can give moments to a compound with one d electron that really has none, as it does the metal SrVO₃, and VO₂, whose ions really pair."], "caution": "Some of these results are doubtful; see the notes after them.", "values": {"static_permittivity": 15.4, "electronic_permittivity": 4.09, "ionic_permittivity": 11.3, "refractive_index": 2.02, "principal_refractive_indices": [1.949, 2.034, 2.083], "birefringence": 0.134, "reflectance_below_the_gap": 0.114, "electronic_polarisability_Å3_per_formula_unit": 14.8, "static_permittivity_tensor": [[12.9, 0, -0.4], [0, 19.9, 0], [-0.4, 0, 13.4]], "electronic_permittivity_tensor": [[3.92, 0, -0.23], [0, 4.14, 0], [-0.23, 0, 4.21]], "born_charges_e": [{"site": "Hf", "mean": 6.39, "tensor": [[6.43, 0, -1.44], [0, 6.44, 0], [-0.56, 0, 6.28]]}, {"site": "V", "mean": 3.95, "tensor": [[3.75, 0, 0.03], [0, 3.99, 0], [-0.4, 0, 4.1]]}, {"site": "O1", "mean": -2.38, "tensor": [[-3.73, 0, 2.08], [0, -0.87, 0], [2.38, 0, -2.55]]}, {"site": "O2", "mean": -2.03, "tensor": [[-0.67, 0, -0.05], [0, -3.46, 0], [-0.17, 0, -1.95]]}, {"site": "O3", "mean": -2.73, "tensor": [[-2.57, 0, -1.34], [0, -2.88, 0], [-1.53, 0, -2.74]]}], "infrared_active_frequencies_cm-1": [97, 184, 193, 207, 263, 304, 347, 451, 485, 625, 628, 845], "permittivity_that_each_adds": [3.16, 1.15, 1.45, 0.15, 0.21, 0.81, 1.22, 0.06, 1.58, 0.73, 0.08, 0.72], "other_optical_frequencies_cm-1": [106, 190, 270, 303, 318, 376, 454, 463, 535, 698, 704, 971], "highest_polar_longitudinal_frequency_cm-1": 1060}, "structure": {"cell": {"a": 10.33, "b": 3.385, "c": 7.069, "beta": 97.7}, "sites": [["Hf", "2a", 0, 0, 0], ["V", "4i", 0.2534, 0, 0.677], ["O", "4i", 0.1188, 0, 0.7857], ["O", "4i", 0.1926, 0, 0.4003], ["O", "4i", 0.397, 0, 0.8784]], "relaxed_in": "r²SCAN+U (U = 1 eV on V)", "starting_structure": "a calculated one from the Alexandria database"}, "ground_state": {"method": "r²SCAN+U", "program": "dft", "energy_above_hull_meV_per_atom": 57, "magnetic_order": "antiferromagnetic"}, "notes_on_the_results": {"notes": ["Of the 11.3 that the ions add to the mean permittivity, 3.16 comes from the vibration at 97 cm⁻¹ (kinetic energy 50% Hf, 29% V and 20% O), 1.58 from that at 485 cm⁻¹ (61% O and 39% V) and 1.45 from that at 193 cm⁻¹ (44% O, 38% Hf and 18% V). The polar vibrations' mean frequency, weighted by what each adds and taken over inverse squares, is 159 cm⁻¹.", "The lowest optical vibration's kinetic energy is 50% Hf, 29% V and 20% O, and the highest one's 83% O and 17% V.", "Where the gap without exact exchange is narrow or closed, as it is here, HSE06's electronic permittivity can be far off.", "The structure's symmetry forbids piezoelectricity.", "For comparison, the crystal was relaxed again and calculated wholly in PBEsol, with a U of 2.4 eV on V. Its volume there is 0.3% larger. That gives a mean electronic permittivity of 4.99 and a static one of 16.6, with the lowest vibration at 95 cm⁻¹. That relaxation, and any run in PBEsol with phonons or Berry phases, count in this record's times, but not in its values."]}, "run_times": {"this_property": ["r²SCAN+U finite-difference Γ-point phonons with their ground state (18 atoms, 108 k-points, spin-polarised): 19 min on 16 vCPUs (AMD EPYC).", "r²SCAN+U single point with Berry-phase polarisation, 19 runs (18 atoms, 363 k-points, spin-polarised): 2.7 to 9.8 min each on 16 vCPUs (AMD EPYC), summing to 1.9 h.", "HSE06 single point (18 atoms, 40 k-points, spin-polarised): 6.0 min on 16 vCPUs (AMD EPYC).", "HSE06 DFPT permittivity and Born charges with their ground state (18 atoms, 40 k-points, spin-polarised): 39 min on 32 vCPUs (AMD EPYC).", "PBEsol+U single point, 5 runs (18 atoms, spin-polarised): from 5 s (24 k-points, light settings) to 39 s (150 k-points) on 4 vCPUs, summing to 89 s.", "PBEsol+U search for the lowest filling of the orbitals, 2 runs (18 atoms, 12 k-points, spin-polarised, light settings): 5 to 7 s each on 4 vCPUs (Intel Xeon).", "PBEsol+U relaxation (18 atoms, 40 k-points, spin-polarised, 7 steps): 18 s on 4 vCPUs (AMD EPYC 9R05).", "PBEsol+U single point with band energies, 4 runs (18 atoms, 150 k-points, spin-polarised): from 33 s (bands at 15 k-points) to 77 s (bands at 30 k-points) on 4 vCPUs, summing to 3.5 min.", "PBEsol+U DFPT Γ-point phonons, permittivity and Born charges with their ground state (18 atoms, 108 k-points, 160-point k-mesh for the field's response in a reduced basis, spin-polarised): 41 min on 16 vCPUs (AMD EPYC).", "Together these used 69 vCPU-hours."]}}